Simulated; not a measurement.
{"series": "The residual resistivity of amorphous Nb–Ru", "what_changes": "the share of Ru", "about": "These values are gathered from the members' own records, and the series may have further members that aren't given here. A pair of members is compared in the methods that have both. The methods disagree on it if two put it in opposite orders, each by more than any stated margin, and it's otherwise too close to tell if one is within that margin. Signs are counted likewise. A percentage is null where the mean size is within the margin. Agreement between methods doesn't show that they're right.", "quantities": [{"quantity": "the residual resistivity, in µΩ·cm", "methods_and_checks": ["The Kubo–Greenwood formula on plane-wave DFT in VASP, with our own extrapolation from an added scattering rate η to none, in three glasses of about 140 atoms that a learned potential quenched, with their atoms at rest after relaxations by a learned potential and then PBEsol. The cells' scatter leaves a value unsure by several per cent or more, in all the methods alike, so close members' order is unsure. We haven't tested the size of the glass's cell, or the speed of its quench. This method missed its lab check on glasses. r²SCAN (or PBEsol, for one with moments) was off by a factor of 1.5 on average, where our limit for passing is 1.35, against the measured resistivities of 14 amorphous alloys of transition metals with Si, Al or N. It was too low for 12 of them, and sevenfold too low for the richest in Si. It also put two of Ti with Si in the wrong order, among three pairs that differ only in composition. All were of two elements, only one had N, and none had Cu, Ru, Rh, Ir, B, C, O or two transition metals."], "members": [{"member": "35.0 at.% Ru", "note": "A relaxation stopped early, with forces of up to 0.12 eV/Å and pressures of up to 0.3 GPa.", "r²SCAN": 111.0, "PBEsol": 105.0, "LDA": 104.0}, {"member": "50.0 at.% Ru", "r²SCAN": 123.0, "PBEsol": 117.0, "LDA": 115.0}, {"member": "65.0 at.% Ru", "r²SCAN": 121.0, "PBEsol": 115.0, "LDA": 113.0}], "agreement": {"margin": 10.0, "all methods": {"on_each_member's_sign": {"agree": 3, "disagree": 0}, "on_each_pair's_order": {"agree": 1, "disagree": 0, "too_close_to_tell": 2}}, "PBEsol against r²SCAN": {"on_each_member's_sign": {"agree": 3, "disagree": 0}, "on_each_pair's_order": {"agree": 1, "disagree": 0, "too_close_to_tell": 2}, "mean_difference": -6.0, "mean_absolute_difference_as_percent_of_the_mean_size": 5.1, "mean_absolute_difference_in_changes_between_members_as_percent_of_their_mean_size": null}, "LDA against r²SCAN": {"on_each_member's_sign": {"agree": 3, "disagree": 0}, "on_each_pair's_order": {"agree": 1, "disagree": 0, "too_close_to_tell": 2}, "mean_difference": -7.67, "mean_absolute_difference_as_percent_of_the_mean_size": 6.5, "mean_absolute_difference_in_changes_between_members_as_percent_of_their_mean_size": null}}}]}